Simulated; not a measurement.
{"formula": "Ir2Al9", "space_group": "P2_1/c", "property": "electric field gradients and quadrupole couplings", "method": {"name": "r²SCAN", "program": "dft", "known_error": "These runs use's own PAW data, which differ from the ground state's."}, "notes": ["The gradients are for atoms at rest. Vzz is the tensor's principal value of largest size. A coupling is the size of eQVzz/h, for the isotope's tabulated quadrupole moment Q (Stone, IAEA, INDC(NDS)-0833, 2021). A site's number counts its element's sites in the structure's order.", "Spin–orbit coupling is left out, which can move the gradients at and beside Ir. In our tests it moved some heavy elements' by next to nothing, and Bi's in Bi₂Se₃ by over half."], "caution": "Some of these results are doubtful; see the notes after them.", "values": {"sites": {"Ir": {"Vzz_1e21_V_per_m2": 5.63, "asymmetry": 0.71, "Vzz_axis": "at 38° to its shortest bond (to Al)", "isotope": "191Ir", "quadrupole_coupling_size_MHz": 111, "highest_NQR_line_MHz": 60.0}, "Al1": {"Vzz_1e21_V_per_m2": -6.33, "asymmetry": 0.38, "isotope": "27Al", "quadrupole_coupling_size_MHz": 22.4, "highest_NQR_line_MHz": 6.55}, "Al2": {"Vzz_1e21_V_per_m2": 3.82, "asymmetry": 0.85, "isotope": "27Al", "quadrupole_coupling_size_MHz": 13.5, "highest_NQR_line_MHz": 3.67}, "Al3": {"Vzz_1e21_V_per_m2": -3.63, "asymmetry": 0.46, "isotope": "27Al", "quadrupole_coupling_size_MHz": 12.9, "highest_NQR_line_MHz": 3.72}, "Al4": {"Vzz_1e21_V_per_m2": 2.18, "asymmetry": 0.82, "isotope": "27Al", "quadrupole_coupling_size_MHz": 7.74, "highest_NQR_line_MHz": 2.11}, "Al5": {"Vzz_1e21_V_per_m2": -3.72, "asymmetry": 0.77, "isotope": "27Al", "quadrupole_coupling_size_MHz": 13.2, "highest_NQR_line_MHz": 3.62}}}, "structure": {"cell": {"a": 6.356, "b": 6.434, "c": 8.709, "beta": 95.09}, "sites": [["Ir", "4e", 0.2637, 0.1232, 0.8313], ["Al", "2a", 0, 0, 0], ["Al", "4e", 0.0983, 0.7138, 0.2257], ["Al", "4e", 0.2144, 0.1044, 0.5393], ["Al", "4e", 0.3878, 0.6933, 0.4983], ["Al", "4e", 0.4024, 0.0199, 0.2719]], "relaxed_in": "r²SCAN", "starting_structure": "a measured one from the Crystallography Open Database"}, "ground_state": {"method": "r²SCAN", "program": "dft", "energy_above_hull_meV_per_atom": 0, "magnetic_order": "none"}, "notes_on_the_results": {"notes": ["By Löwdin's projections in the DFT code, Ir's d orbitals hold 8.22 electrons, and dxy + dx²−y² − (dxz + dyz)/2 − dz² is +0.01, with z along the axis of Vzz. These counts move charge from anions to cations, so they compare only between sites with like neighbours, and to about 0.03 electron. A positive imbalance makes Vzz more positive, but uneven p orbitals, which aren't counted, often outweigh it.", "The gradient at Ir is less sure than the known error says.", "At Al1, Al2, Al3, Al4 and Al5, a coarser mesh of k-points may change the gradient by up to a quarter, or by 0.04 × 10²¹ V/m² where it is small.", "Where the asymmetry is near 1, Vzz's sign and axis say little."]}, "run_times": {"this_property": ["r²SCAN single point with electric field gradients (22 atoms, 540 k-points): 3.0 min on 4 vCPUs (Intel Xeon).", "r²SCAN single point with electric field gradients on a coarser k-mesh as a check (22 atoms, 280 k-points): 1.8 min on 4 vCPUs (Intel Xeon).", "r²SCAN single point (22 atoms, 280 k-points): 22 s on 16 vCPUs (Intel Xeon).", "Together these used 25 vCPU-minutes."]}}